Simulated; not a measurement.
{"formula": "Hf2Co4Ga3", "space_group": "C2/m", "property": "orbital make-up of the electronic states", "method": {"name": "r²SCAN, with Löwdin's projections of the states", "program": "our DFT code", "known_error": "In our tests on 61 crystals, our DFT code and VASP agreed within 0.05 eV on a centre and 1 point on a share nine times in ten, but another choice of orbitals often changes a share by 10 to 60% of itself, and typically moves a centre by 0.1 eV, or by 0.3 for an early metal's d and 0.7 for a metal's p."}, "notes": ["Our DFT code projects the states on free atoms' orbitals, made orthogonal by Löwdin's method, and our own script averages over energy, so counts and shares are approximate.", "A shell's centre is the mean energy of the middle 80% of its filled states, over all its element's atoms, and its marks are the means around their 10% and 90% points. Its count includes its share of the bonds, so a formally empty shell has one too.", "Energies are from the Fermi level, and states are counted down to −12 eV, or −17 for Hf 5d, Ga 4s and Ga 4p. A shell may have gaps between its marks, so its centre is a mean and needn't be a level. Weight in a distant band can pull a mark far out, and the centre too.", "Densities of states are of both spins, and are converged to about 5%, except beside narrow peaks and in dips. Those at the Fermi level are averaged over about 0.1 eV, so beside a steep edge they take in its tail.", "The rest of the states lies in shells that aren't named, such as most elements' outer s, or in no orbital, as between the atoms. Most metals' empty p shells aren't projected on, so their neighbours' counts and shares take in part of that weight.", "These states are calculated without spin–orbit coupling, which would split Hf 5d.", "The remaining notes are on the crystal's structure and ground state.", "r²SCAN puts the magnetic metals Cr, Fe and Co too low in energy beside many of their compounds, so one that has been made can seem unstable, most of all where that element is among its competing phases.", "r²SCAN can give a metal moments that are too large, or that the real one lacks, and can choose the wrong order."], "caution": "The crystal's structure or ground state is in some doubt; see the notes after the results.", "values": {"filled_shells": {"Hf 5d": {"electrons_per_atom": 3.2, "centre_eV": -2.85, "lower_mark_eV": -6.4, "upper_mark_eV": -0.9}, "Co 3d": {"electrons_per_atom": 7.9, "centre_eV": -2.15, "lower_mark_eV": -3.7, "upper_mark_eV": -0.9}, "Ga 4s": {"electrons_per_atom": 1.1, "centre_eV": -7.56, "lower_mark_eV": -9.9, "upper_mark_eV": -3.3}, "Ga 4p": {"electrons_per_atom": 2.5, "centre_eV": -3.64, "lower_mark_eV": -7.2, "upper_mark_eV": -1.0}}, "states_at_the_fermi_level_per_eV_per_atom": 0.32, "mean_states_per_eV_per_atom_in_ranges_from_the_fermi_level": {"−1.5 to 0 eV": 0.87, "−0.3 to 0 eV": 0.34, "0 to 0.3 eV": 0.3, "0 to 1.5 eV": 0.48}, "shares_at_the_fermi_level_percent": {"Co 3d": 48, "Hf 5d": 26, "Ga 4p": 17, "Ga 4s": 2, "the rest": 7}, "states_at_the_fermi_level_per_eV_per_atom_of_its_element": {"Hf 5d": 0.38, "Co 3d": 0.34, "Ga 4s": 0.016, "Ga 4p": 0.16}}, "structure": {"cell": {"a": 7.471, "b": 4.323, "c": 7.862, "beta": 96.63}, "sites": [["Hf", "4i", 0.3605, 0, 0.2225], ["Co", "4i", 0.0418, 0, 0.3423], ["Co", "4i", 0.3202, 0, 0.8948], ["Ga", "2a", 0, 0, 0], ["Ga", "4i", 0.2833, 0, 0.588]], "relaxed_in": "r²SCAN", "starting_structure": "a calculated one from the Alexandria database"}, "ground_state": {"method": "r²SCAN", "program": "our DFT code", "energy_above_hull_meV_per_atom": 68, "magnetic_order": "antiferromagnetic", "kind_of_order_is_decided_in_this_method": false}, "notes_on_the_results": {"notes": ["Within 1.5 eV of the Fermi level the density of states, per eV and atom and averaged over about 0.1 eV, is highest (1.44) at −1.35 eV. Within 1.5 eV of the Fermi level it is lowest (0.29) at +0.15 eV.", "The remaining notes are on the crystal's structure and ground state.", "The magnetic order is undecided, since the lowest states are too close to rank with confidence."]}, "run_times": {"this_property": ["Our DFT code, r²SCAN single point with density of states (18 atoms, 300 k-points, 1,620-point k-mesh for the density of states, spin-polarised): 3.1 min on 16 vCPUs (AMD EPYC)."]}}